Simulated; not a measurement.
{"formula": "InTe2Se", "space_group": "P2_1/m", "property": "surface energy and work function", "of": {"face": "(1 0 0)", "termination": "TeSe, with Te at 0.25 Å beneath it as cut"}, "method": {"name": "r²SCAN+rVV10 on a slab", "program": "dft", "known_error": "In our r²SCAN tests, work functions were 0.2 eV too low on average and up to 0.7 (37 faces of 16 crystals), and five elements' mean surface energies within 21% of measurement; compounds' are untested."}, "notes": ["The surface stress is rough: in our test on one face of a metal, it went from 0.8 to 1.9 N/m with the mesh and the thickness.", "Layers, chains or molecules can stay where the learned potential left them, with forces under the limit, so the outer atoms' moves are unsure.", "The cut breaks 7.4 Te–Te (3.08 Å) bonds per nm², besides 7.4 In–Se (3.52 Å) contacts, for the two new faces together.", "The slab is bare and stoichiometric. A learned potential (PET-OMat) chose its cut and starting positions, from which r²SCAN+rVV10 relaxed it. A reconstruction may have been missed, and no other thickness was tried.", "The values leave out spin–orbit coupling."], "structure": {"cell": {"a": 4.406, "b": 4.289, "c": 12.587, "beta": 90.52}, "sites": [["In", "2e", 0.1025, 0.25, 0.117], ["Te", "2e", 0.2194, 0.25, 0.3411], ["Te", "2e", 0.2811, 0.25, 0.6391], ["Se", "2e", 0.2726, 0.25, 0.915]], "relaxed_in": "r²SCAN+rVV10", "starting_structure": "a calculated one from the Alexandria database", "slab": {"atoms": 24, "thickness_A": 13.2, "surface_cell": {"a": 4.29, "b": 12.59, "gamma": 90.0}}}, "values": {"surface_energy_J_per_m2": 0.35, "work_function_eV": 5.18, "tensile_surface_stress_averaged_over_directions_N_per_m": 0.8, "outer_atoms_move_out_from_slab_middle_A": {"Se": 0.21, "Te": 0.03}}, "ground_state": {"method": "r²SCAN+rVV10", "program": "dft", "energy_above_hull_meV_per_atom": 85, "magnetic_order": "none"}, "run_times": {"this_property": ["The learned potential PET-OMat, first guess at the structure, which DFT may not use (8 atoms): 7 s on 4 vCPUs (AMD EPYC).", "The learned potential PET-OMat, screening and relaxations of candidate slabs, 3 runs (at most 112 atoms): from 47 s (1 face) to 4.2 min (14 faces) on 16 vCPUs, summing to 5.9 min.", "r²SCAN+rVV10 relaxation in a fixed cell, 4 runs (cell with vacuum): from 13 s (8 atoms, 81 k-points, 5 steps) to 99 s (24 atoms, 27 k-points, 10 steps) on 16 vCPUs (AMD EPYC), summing to 4.1 min.", "r²SCAN+rVV10 single point, 7 runs: from 9 s (8 atoms, 169 k-points, cell with vacuum) to 40 s (24 atoms, 65 k-points, cell with vacuum) on 16 vCPUs (AMD EPYC), summing to 3.1 min.", "Together these used 3.5 vCPU-hours.", "These runs were for 4 cuts of its faces together."]}}